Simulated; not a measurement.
{"material": "amorphous Sn₅₆Zn₃₂Si₁₂ oxide", "family": "amorphous oxide semiconductors", "design": {"base": "Sn", "second": "Zn", "second_percent": 32, "third": "Si", "third_percent": 12, "fourth": null, "fourth_percent": 0}, "nominal_atomic_percent": {"O": 62.69, "Si": 4.48, "Sn": 20.9, "Zn": 11.94}, "method": "One cell of this glass, which learned potentials quenched from the melt and DFT then relaxed. One cell's values scatter about the glass's. Springs kept the hot anions from pairing. So fast a quench leaves more disorder than a real glass has, and the composition may really crystallise or unmix. VASP then calculated the cells in r²SCAN+rVV10 at one k-point, without spin. A cell counts as relaxed if no force is over 0.15 eV/Å. A learned potential proposes how the ions follow a strain or a field, and directions in which it slides are pinned. That can leave one cell's modulus a fifth too high. The moduli are Voigt's averages, an upper bound. Neighbours are counted within 1.32 times the cation's usual distance to its three nearest anions, and their means are over the cations. The mean bond length averages each kind of bond's median. The formation energy is from the elements' crystals and molecules, whose runs had their own cutoff and k-meshes, with no correction. The electrons' responses are plain r²SCAN's. ε∞ is from our DFT code, by perturbation theory on a 3×3×3 mesh, with the cells as VASP had relaxed them. The ions' part of κ is VASP's, with Born charges from a finite field at one k-point. The spectrum is VASP's, of independent electrons on a 3×3×3 mesh, with the empty bands raised by HSE06's shift. Tauc's line is fitted where α is 30,000 to 200,000 per cm, and no gap is given where it ends well below the cells' lowest transitions. The index is at 633 nm, from our DFT code's ε∞, with that spectrum's dispersion.", "check_against_measurements": {"summary": "Against measurements on dense films and bulk glasses of oxides and oxynitrides, this method's mean error, and its root-mean-square error in a change, were: density 1% low and 5% (45 cases); Young's modulus 18% low and 21% (29 cases); index 1% high and 3% (34 cases); dielectric constant κ 3% low and 37% (76 cases); Tauc gap 13% low and 23% (31 cases, and 1 with no value). Over amorphous materials of all sorts, they were 1% high and 2% for 50 bond lengths, and 1% high and 13% for 53 coordination numbers. No formation energy or thermal conductivity was compared. Those cases had ε∞ from VASP's finite field at one k-point, so the index and κ with our DFT code's ε∞ haven't been compared with measurements.", "properties": {"density": {"bar": "met", "least_change_taken_as_resolved": "12%"}, "Young's modulus": {"bar": "missed, with an error in a change of 21% (23% among films), against a bar of 11% and 64% for predicting no change", "least_change_taken_as_resolved": "26%"}, "refractive index": {"bar": "missed, with an error in a change of 4.1% among films, against a bar of 3.5% and 19% for predicting no change", "least_change_taken_as_resolved": "7%"}, "dielectric constant κ": {"bar": "missed, with an error in a change of 37% (45% among films), against a bar of 15% and 90% for predicting no change", "least_change_taken_as_resolved": "57%"}, "mean bond length": {"bar": "missed, with an error in a change of 2.7% among films, against a bar of 2% and 22% for predicting no change", "least_change_taken_as_resolved": "4%"}, "mean coordination number": {"bar": "missed, with an error in a change of 13% (15% among films), against a bar of 10% and 69% for predicting no change", "least_change_taken_as_resolved": "17%"}}}, "atoms_in_the_cell": {"O": 64, "Si": 5, "Sn": 21, "Zn": 12}, "density_g_per_cm3": 5.663, "youngs_modulus_gpa": 95.385, "mean_coordination": 5.132, "mean_bond_length_angstrom": 2.012, "formation_energy_ev_per_atom": -1.846, "static_dielectric_constant": 12.268, "refractive_index": 2.01, "bulk_modulus_gpa": 83.294, "shear_modulus_gpa": 36.431, "electronic_dielectric_constant": 3.874, "hse06_gap_between_levels_at_gamma_ev": 2.687, "failures": [], "structure_from_the_learned_potential": {"cubic_cell_side_angstrom": 10.944, "positions_angstrom": {"O": [[0.409, 8.505, 3.244], [1.519, 10.794, 9.703], [7.118, 9.655, 3.996], [8.307, 3.693, 3.58], [8.81, 2.294, 10.634], [6.085, 6.798, 5.979], [2.673, 2.303, 8.496], [6.555, 9.398, 7.062], [4.368, 8.088, 8.626], [4.824, 10.902, 9.142], [3.084, 7.32, 0.521], [3.171, 8.644, 2.668], [7.17, 0.939, 9.208], [9.252, 8.51, 5.764], [1.991, 3.759, 6.483], [6.14, 2.043, 3.783], [4.544, 10.73, 4.076], [3.205, 10.681, 6.712], [7.223, 4.245, 1.172], [5.423, 6.225, 0.148], [8.0, 6.82, 1.135], [3.427, 5.995, 2.715], [9.879, 4.68, 1.82], [7.03, 6.82, 8.755], [1.401, 10.755, 1.585], [7.527, 9.323, 10.193], [1.76, 0.194, 4.426], [2.513, 2.198, 0.317], [0.967, 1.103, 6.58], [4.111, 8.303, 5.41], [9.711, 2.918, 7.31], [2.161, 6.832, 7.901], [0.313, 5.014, 8.529], [2.299, 3.182, 3.524], [0.783, 5.882, 3.535], [1.622, 4.977, 1.06], [5.707, 4.928, 3.87], [0.286, 6.367, 6.141], [6.019, 9.63, 1.512], [7.345, 4.204, 8.877], [0.336, 7.666, 0.756], [10.642, 7.613, 8.457], [10.786, 2.232, 1.745], [9.28, 10.68, 8.079], [8.634, 5.476, 6.323], [4.349, 3.527, 1.626], [3.191, 4.967, 9.816], [5.881, 7.242, 2.695], [3.445, 5.753, 5.456], [4.511, 2.824, 5.565], [0.97, 9.375, 6.41], [0.265, 2.752, 9.717], [10.815, 3.423, 4.58], [4.857, 5.202, 7.664], [4.208, 0.84, 1.833], [7.595, 1.115, 1.624], [10.216, 10.816, 0.027], [6.344, 0.79, 6.068], [8.361, 6.977, 3.719], [7.088, 3.341, 6.043], [8.84, 9.666, 1.688], [5.294, 2.39, 8.066], [9.201, 5.33, 10.197], [5.179, 2.047, 10.678]], "Si": [[0.536, 6.417, 7.734], [4.017, 2.131, 0.855], [1.692, 10.731, 5.997], [6.043, 2.229, 5.406], [5.635, 1.416, 9.269]], "Sn": [[7.208, 5.621, 10.482], [4.696, 6.686, 4.185], [6.87, 5.315, 7.207], [2.92, 10.576, 2.938], [7.382, 5.403, 2.846], [9.085, 3.738, 5.51], [8.226, 0.168, 10.816], [10.775, 9.462, 1.553], [7.513, 8.423, 2.412], [10.185, 9.159, 7.342], [3.759, 5.273, 0.784], [6.264, 8.684, 8.87], [0.664, 3.993, 2.622], [2.969, 0.367, 8.585], [3.993, 7.002, 6.95], [8.759, 2.922, 1.628], [3.795, 3.523, 7.36], [0.767, 1.24, 0.105], [6.148, 0.219, 2.91], [9.352, 3.639, 9.156], [1.747, 7.167, 2.244]], "Zn": [[9.944, 6.296, 0.731], [7.391, 8.271, 5.538], [2.919, 7.018, 9.639], [1.421, 4.309, 10.082], [0.766, 2.715, 7.707], [4.24, 3.588, 3.653], [10.29, 7.321, 4.574], [7.655, 0.215, 7.303], [4.661, 8.222, 1.338], [5.03, 10.084, 5.838], [1.472, 2.32, 5.043], [1.582, 5.24, 5.245]]}}, "structure_relaxed_by_dft": {"cubic_cell_side_angstrom": 10.921, "positions_angstrom": {"O": [[0.408, 8.488, 3.231], [1.533, 10.742, 9.706], [7.11, 9.648, 3.985], [8.29, 3.68, 3.583], [8.784, 2.296, 10.614], [6.071, 6.793, 5.966], [2.672, 2.268, 8.491], [6.554, 9.388, 7.055], [4.341, 8.081, 8.609], [4.838, 10.862, 9.131], [3.066, 7.308, 0.509], [3.169, 8.617, 2.671], [7.172, 0.94, 9.18], [9.247, 8.536, 5.75], [1.978, 3.735, 6.479], [6.102, 2.06, 3.766], [4.537, 10.71, 4.074], [3.218, 10.667, 6.694], [7.193, 4.24, 1.172], [5.407, 6.226, 0.144], [7.991, 6.816, 1.126], [3.421, 5.971, 2.704], [9.853, 4.669, 1.816], [7.01, 6.819, 8.738], [1.396, 10.736, 1.591], [7.511, 9.303, 10.19], [1.755, 0.175, 4.415], [2.504, 2.205, 0.324], [0.947, 1.076, 6.565], [4.085, 8.294, 5.394], [9.67, 2.89, 7.288], [2.139, 6.809, 7.877], [0.292, 4.989, 8.504], [2.295, 3.137, 3.495], [0.78, 5.865, 3.519], [1.614, 4.96, 1.045], [5.696, 4.927, 3.873], [0.267, 6.353, 6.119], [5.996, 9.621, 1.504], [7.312, 4.195, 8.865], [0.346, 7.649, 0.74], [10.597, 7.591, 8.453], [10.754, 2.219, 1.74], [9.289, 10.681, 8.085], [8.631, 5.482, 6.335], [4.353, 3.528, 1.62], [3.196, 4.935, 9.774], [5.867, 7.23, 2.681], [3.419, 5.741, 5.437], [4.491, 2.829, 5.568], [1.002, 9.327, 6.428], [0.255, 2.729, 9.694], [10.801, 3.423, 4.578], [4.838, 5.197, 7.642], [4.202, 0.836, 1.824], [7.581, 1.108, 1.627], [10.199, 10.784, 0.013], [6.366, 0.803, 6.036], [8.342, 6.97, 3.727], [7.065, 3.368, 6.026], [8.833, 9.649, 1.696], [5.29, 2.381, 8.038], [9.183, 5.321, 10.169], [5.177, 2.042, 10.655]], "Si": [[0.511, 6.398, 7.716], [4.013, 2.132, 0.854], [1.701, 10.692, 5.988], [6.026, 2.245, 5.396], [5.637, 1.416, 9.247]], "Sn": [[7.195, 5.62, 10.462], [4.677, 6.682, 4.173], [6.85, 5.314, 7.195], [2.922, 10.551, 2.928], [7.364, 5.395, 2.847], [9.069, 3.746, 5.508], [8.217, 0.176, 10.786], [10.759, 9.435, 1.536], [7.493, 8.412, 2.4], [10.177, 9.151, 7.342], [3.748, 5.258, 0.768], [6.239, 8.685, 8.861], [0.665, 3.974, 2.611], [2.975, 0.335, 8.578], [3.972, 6.99, 6.93], [8.729, 2.916, 1.629], [3.776, 3.518, 7.37], [0.767, 1.235, 0.106], [6.132, 0.228, 2.909], [9.325, 3.628, 9.133], [1.747, 7.147, 2.238]], "Zn": [[9.939, 6.281, 0.718], [7.39, 8.255, 5.522], [2.9, 7.008, 9.606], [1.412, 4.297, 10.047], [0.756, 2.677, 7.694], [4.228, 3.578, 3.651], [10.269, 7.319, 4.561], [7.662, 0.225, 7.281], [4.654, 8.2, 1.311], [5.044, 10.064, 5.828], [1.476, 2.302, 5.036], [1.562, 5.215, 5.237]]}}, "run_times": ["r²SCAN response to a field in our DFT code, 4 runs (99 to 102 atoms): 28 to 37 s each on one H100."]}